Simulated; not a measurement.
{"material": "amorphous SiO₂/largely crystalline HfO₂ with an oxide layer of 50% Ca and 50% Y", "family": "dipole layers between amorphous silica and largely crystalline hafnia", "design": {"dopant": "Ca", "codopant": "Y", "share": 50}, "added_cations_1e14_per_cm2": {"Ca": 3.63, "Y": 3.63}, "method": "Learned potentials made this structure. NEP89 quenched the two films, and PET-MAD relaxed them, and then, with every mass set to 25 u, melted the middle of the stack at 5000 K, held it at 3200 K for 4.5 ps, cooled it to 1400 K in 9 ps and then to 100 K, and relaxed it. r²SCAN at 500 eV (PAW, Γ point, dipole correction) then relaxed it for up to 12 steps, towards 0.12 eV/Å. Atoms tagged 0 stayed where the potentials put them, and those tagged 2 moved as one body. The undoped stacks' and crystalline oxides' values were calculated beforehand in the DFT code, with the same PAW files. A threshold shift is the vacuum step of a blank, which is the same stack with a layer of HfO₂, less this stack's.", "check_against_measurements": "This method missed its check: for six elements, differences between mean shifts were 0.32 V off, where 0.25 was allowed and predicting no change gives 0.44. That supports a large change's direction, and not its size. The other quantities are unchecked. No measured shift was compared for Ca. Measured with Y alone, in other stacks: −0.14 V for 0.1 nm of its oxide, and −0.22 V for 0.7 nm (Zheng et al., IEEE Transactions on Electron Devices, 2022).", "limits": "There is no silicon channel, gate metal or fixed charge, and the layer was put at the interface by hand. The potentials have no explicit long-range electrostatics. PET-MAD's energies favour large dipoles more than r²SCAN's do, so it probably exaggerates differences between layers. The slab's free faces can set its gap. The melt's height is fixed by an assumed volume for each oxide, which the added thickness mostly repeats.", "note": "This is one small glass. Its step scatters from glass to glass by 0.6 to 1.2 V, depending on the layer, so only the mean of many is a prediction. A state's shares are as the DFT code divides it among the atoms, and another division would give other shares.", "zero_of_the_shifts": "The blank only adds HfO₂ to HfO₂, which should shift nothing, yet its vacuum step lies 0.26 ± 0.05 V from that of the stack with no layer, for an unknown cause. So the zero of these shifts is unsure by about that much, and those from the blank were mostly more negative than the measured ones.", "threshold_shift_of_all_cells_V": {"mean": -0.735, "standard_error": 0.08, "cells": 128, "mean_from_the_stack_with_no_layer": -0.47}, "r2SCAN": {"vacuum_step_hafnia_less_silica_eV": -1.176, "slab_gap_eV": 4.408, "highest_filled_state_shares": {"O": 0.96, "Si": 0.0, "Hf": 0.04, "Ca": 0.0, "Y": 0.0}, "lowest_empty_state_shares": {"O": 0.4, "Si": 0.0, "Hf": 0.58, "Ca": 0.01, "Y": 0.01}, "threshold_shift_V": 0.15, "largest_force_left_eV_per_angstrom": 0.075, "dopants": {"Ca": {"effective_coordination_number": 4.9, "oxygen_bond_angstrom": 2.373, "share_of_its_oxygens_on_Si": 0.43, "share_of_its_oxygens_on_Hf": 0.62}, "Y": {"effective_coordination_number": 5.6, "oxygen_bond_angstrom": 2.325, "share_of_its_oxygens_on_Si": 0.4, "share_of_its_oxygens_on_Hf": 0.6}}, "Si_O_Si_bridges": 43, "oxygens_on_one_Si": 10, "O_O_bonds": 0}, "structure_from_the_learned_potentials": {"cell_angstrom": [10.5, 10.5, 29.0], "elements": "O Si O Si O O O O O O Si O Si O O O O Si O Si O O O Si O O Si O O O O Si Si Si O O Si O Si O O O O O O O Si Si Si O Si O Si Si O Si O O O O Si O Si Si O O O O O O Si O O Hf O O O O O O O Hf O O Hf O O Hf Hf Hf Hf O O O O O Hf O O O O O Hf O Hf Hf Hf O Hf O Hf Hf O O O Hf O Hf Hf O O O O Hf O O O O O O Hf O O Hf O O Hf O O Hf Hf O O O Ca Ca O O O Y O O Ca Y O Y Ca O O Y O O", "tags": "100011000101101101011011100110011111000111001110001001111000010000000100112112122211122211122211212112212121122112112112212212222112221121122211111111111111111111", "positions_angstrom": [[0.681, 0.837, 10.507], [8.499, 0.38, 6.506], [6.005, 5.307, 8.098], [9.253, 5.872, 7.041], [8.017, 2.439, 11.794], [6.825, 4.0, 10.161], [2.183, 1.842, 8.286], [8.112, 10.235, 7.949], [0.698, 2.908, 6.366], [6.251, 9.146, 9.669], [9.8, 2.844, 7.213], [10.307, 6.497, 10.677], [0.985, 2.008, 9.388], [5.594, 0.103, 7.479], [2.847, 3.436, 11.804], [8.645, 0.009, 11.451], [1.512, 9.627, 7.955], [6.377, 7.98, 10.83], [10.091, 1.973, 8.55], [9.306, 7.443, 9.814], [4.218, 3.934, 9.607], [7.318, 10.379, 5.494], [6.831, 1.1, 9.743], [2.827, 4.193, 10.374], [6.173, 0.769, 12.319], [7.854, 5.862, 6.208], [1.434, 7.113, 6.192], [4.882, 6.989, 15.631], [2.82, 8.333, 9.915], [1.994, 0.681, 5.926], [9.397, 4.352, 7.579], [10.248, 10.079, 11.084], [2.476, 1.943, 14.769], [2.101, 4.12, 13.058], [0.918, 5.196, 12.711], [6.417, 8.331, 12.425], [5.011, 2.874, 6.291], [5.503, 6.865, 5.991], [4.252, 7.87, 5.998], [7.836, 7.311, 10.533], [3.101, 7.822, 12.469], [1.399, 3.539, 9.843], [9.069, 6.907, 8.304], [4.816, 9.271, 5.282], [9.948, 8.94, 9.92], [2.724, 5.798, 10.616], [7.471, 3.961, 11.667], [2.5, 8.381, 8.347], [2.096, 2.129, 6.682], [8.59, 2.023, 6.483], [3.407, 7.231, 10.991], [5.71, 4.23, 5.71], [5.738, 3.947, 8.974], [10.019, 5.856, 12.144], [8.812, 4.825, 11.91], [7.374, 1.044, 11.281], [3.327, 4.837, 13.804], [1.685, 7.072, 7.811], [0.053, 6.23, 6.073], [9.991, 10.393, 6.2], [1.025, 9.971, 6.425], [6.444, 4.304, 12.858], [6.66, 10.376, 8.661], [6.28, 5.552, 6.497], [3.852, 8.416, 7.465], [5.303, 1.534, 5.409], [3.381, 3.003, 6.257], [5.571, 2.79, 7.835], [1.128, 8.597, 5.597], [3.667, 1.479, 13.814], [5.718, 0.02, 5.856], [2.946, 6.941, 5.506], [7.732, 2.388, 15.314], [5.78, 9.016, 16.105], [6.43, 9.222, 21.898], [5.506, 10.466, 14.897], [1.434, 2.867, 19.131], [6.427, 3.975, 21.899], [2.185, 6.225, 15.661], [8.18, 3.649, 23.71], [8.18, 8.9, 23.71], [4.678, 5.09, 22.192], [7.029, 7.384, 18.782], [5.658, 4.238, 15.442], [9.731, 0.37, 19.346], [9.928, 9.223, 21.894], [1.186, 1.207, 23.657], [8.178, 10.338, 22.184], [10.027, 3.921, 19.069], [2.978, 4.288, 19.389], [7.538, 3.982, 16.494], [9.932, 1.249, 21.703], [4.68, 1.207, 23.657], [2.926, 3.976, 21.9], [6.583, 4.116, 18.245], [2.676, 8.804, 15.642], [4.68, 10.337, 22.185], [4.734, 8.481, 17.879], [1.177, 3.647, 23.717], [4.113, 2.647, 19.332], [6.884, 9.934, 17.524], [6.429, 6.499, 21.708], [2.928, 7.753, 23.289], [8.314, 4.924, 20.119], [2.928, 2.5, 23.284], [3.699, 4.765, 15.75], [9.929, 2.503, 23.285], [9.473, 3.68, 17.171], [1.249, 9.889, 16.712], [1.174, 8.9, 23.711], [1.179, 5.088, 22.192], [0.284, 7.238, 19.511], [10.451, 8.533, 15.718], [2.931, 1.253, 21.697], [7.856, 10.331, 20.039], [3.181, 7.409, 17.041], [4.675, 3.647, 23.713], [6.567, 5.648, 19.533], [2.892, 1.048, 19.473], [9.932, 3.972, 21.898], [8.172, 1.21, 23.654], [1.116, 0.057, 20.071], [1.185, 6.46, 23.661], [1.178, 10.339, 22.184], [1.712, 7.942, 18.285], [2.933, 6.503, 21.705], [2.927, 9.228, 21.902], [9.928, 6.499, 21.707], [8.181, 6.459, 23.663], [2.713, 0.201, 17.77], [6.228, 9.239, 19.208], [6.427, 1.25, 21.698], [4.68, 8.897, 23.71], [6.43, 7.751, 23.289], [1.416, 0.831, 15.303], [10.187, 0.529, 17.42], [9.929, 7.755, 23.286], [4.695, 5.206, 20.125], [7.976, 5.738, 15.781], [6.427, 2.502, 23.282], [8.181, 5.089, 22.19], [4.679, 6.456, 23.667], [1.161, 5.254, 20.025], [3.414, 5.353, 17.752], [4.464, 9.849, 12.995], [6.534, 2.171, 19.664], [9.888, 6.082, 18.279], [7.375, 8.203, 15.243], [0.238, 9.464, 12.477], [6.438, 6.2, 14.299], [9.708, 6.948, 13.286], [3.049, 2.907, 15.965], [9.977, 2.056, 15.723], [1.371, 7.624, 14.104], [5.022, 7.072, 10.682], [8.849, 7.602, 16.91], [8.563, 8.908, 13.344], [9.671, 8.727, 18.842], [8.951, 2.264, 19.383], [5.868, 2.146, 14.1], [1.396, 2.96, 13.978], [4.724, 10.445, 19.989]]}, "structure_after_r2SCAN": {"cell_angstrom": [10.5, 10.5, 29.0], "elements": "O Si O Si O O O O O O Si O Si O O O O Si O Si O O O Si O O Si O O O O Si Si Si O O Si O Si O O O O O O O Si Si Si O Si O Si Si O Si O O O O Si O Si Si O O O O O O Si O O Hf O O O O O O O Hf O O Hf O O Hf Hf Hf Hf O O O O O Hf O O O O O Hf O Hf Hf Hf O Hf O Hf Hf O O O Hf O Hf Hf O O O O Hf O O O O O O Hf O O Hf O O Hf O O Hf Hf O O O Ca Ca O O O Y O O Ca Y O Y Ca O O Y O O", "tags": "100011000101101101011011100110011111000111001110001001111000010000000100112112122211122211122211212112212121122112112112212212222112221121122211111111111111111111", "positions_angstrom": [[0.734, 0.872, 10.496], [8.499, 0.38, 6.506], [6.005, 5.307, 8.098], [9.253, 5.872, 7.041], [8.186, 2.454, 11.65], [6.863, 3.984, 10.11], [2.183, 1.842, 8.286], [8.112, 10.235, 7.949], [0.698, 2.908, 6.366], [6.238, 9.153, 9.662], [9.8, 2.844, 7.213], [10.365, 6.531, 10.615], [0.988, 2.044, 9.373], [5.594, 0.103, 7.479], [2.768, 3.407, 11.694], [8.716, 0.003, 11.41], [1.512, 9.627, 7.955], [6.408, 7.982, 10.801], [10.091, 1.973, 8.55], [9.347, 7.48, 9.784], [4.224, 3.938, 9.593], [7.318, 10.379, 5.494], [6.861, 1.103, 9.723], [2.808, 4.217, 10.299], [6.285, 0.834, 12.289], [7.854, 5.862, 6.208], [1.434, 7.113, 6.192], [4.917, 7.015, 15.448], [2.859, 8.346, 9.902], [1.994, 0.681, 5.926], [9.397, 4.352, 7.579], [10.315, 10.088, 11.026], [2.52, 1.905, 14.596], [2.105, 4.136, 12.963], [0.937, 5.228, 12.644], [6.431, 8.324, 12.393], [5.011, 2.874, 6.291], [5.503, 6.865, 5.991], [4.252, 7.87, 5.998], [7.887, 7.364, 10.517], [3.176, 7.825, 12.415], [1.375, 3.612, 9.73], [9.069, 6.907, 8.304], [4.816, 9.271, 5.282], [10.003, 8.969, 9.85], [2.745, 5.815, 10.566], [7.548, 3.941, 11.59], [2.5, 8.381, 8.347], [2.096, 2.129, 6.682], [8.59, 2.023, 6.483], [3.463, 7.224, 10.946], [5.71, 4.23, 5.71], [5.738, 3.947, 8.974], [10.045, 5.891, 12.07], [8.847, 4.861, 11.819], [7.472, 1.066, 11.234], [3.389, 4.816, 13.637], [1.685, 7.072, 7.811], [0.053, 6.23, 6.073], [9.991, 10.393, 6.2], [1.025, 9.971, 6.425], [6.51, 4.256, 12.769], [6.66, 10.376, 8.661], [6.28, 5.552, 6.497], [3.852, 8.416, 7.465], [5.303, 1.534, 5.409], [3.381, 3.003, 6.257], [5.571, 2.79, 7.835], [1.128, 8.597, 5.597], [3.642, 1.448, 13.56], [5.718, 0.02, 5.856], [2.946, 6.941, 5.506], [7.756, 2.399, 15.132], [5.774, 9.05, 15.934], [6.495, 9.284, 21.625], [5.472, 10.527, 14.784], [1.476, 2.92, 18.887], [6.492, 4.037, 21.626], [2.224, 6.228, 15.469], [8.245, 3.711, 23.437], [8.244, 8.963, 23.438], [4.742, 5.152, 21.92], [7.105, 7.408, 18.517], [5.711, 4.294, 15.286], [9.789, 0.457, 19.111], [9.993, 9.286, 21.622], [1.251, 1.269, 23.385], [8.243, 10.4, 21.912], [10.089, 3.98, 18.815], [3.035, 4.318, 19.176], [7.609, 4.02, 16.268], [9.996, 1.311, 21.43], [4.745, 1.269, 23.384], [2.991, 4.038, 21.627], [6.663, 4.128, 18.017], [2.693, 8.817, 15.462], [4.745, 10.399, 21.912], [4.768, 8.48, 17.717], [1.242, 3.709, 23.445], [4.166, 2.688, 19.049], [6.875, 10.006, 17.333], [6.494, 6.562, 21.435], [2.993, 7.815, 23.016], [8.393, 4.998, 19.855], [2.993, 2.562, 23.012], [3.756, 4.762, 15.576], [9.994, 2.565, 23.013], [9.549, 3.728, 16.918], [1.261, 9.88, 16.567], [1.239, 8.962, 23.439], [1.244, 5.15, 21.919], [0.312, 7.297, 19.275], [10.435, 8.621, 15.491], [2.996, 1.315, 21.424], [7.926, 10.375, 19.78], [3.218, 7.416, 16.836], [4.739, 3.709, 23.44], [6.632, 5.672, 19.272], [2.956, 1.085, 19.2], [9.997, 4.034, 21.626], [8.237, 1.272, 23.382], [1.184, 0.1, 19.802], [1.25, 6.522, 23.388], [1.242, 10.402, 21.911], [1.746, 8.004, 18.048], [2.998, 6.565, 21.432], [2.992, 9.29, 21.63], [9.993, 6.561, 21.435], [8.246, 6.521, 23.39], [2.79, 0.241, 17.507], [6.273, 9.251, 18.997], [6.492, 1.312, 21.426], [4.745, 8.959, 23.438], [6.495, 7.813, 23.017], [1.454, 0.81, 15.124], [10.247, 0.623, 17.201], [9.994, 7.817, 23.014], [4.76, 5.25, 19.863], [8.024, 5.782, 15.568], [6.492, 2.564, 23.01], [8.246, 5.151, 21.917], [4.744, 6.519, 23.394], [1.219, 5.321, 19.768], [3.451, 5.381, 17.545], [4.493, 9.9, 12.846], [6.564, 2.132, 19.342], [9.939, 6.138, 18.039], [7.379, 8.254, 15.093], [0.328, 9.444, 12.394], [6.478, 6.261, 14.104], [9.71, 6.979, 13.195], [3.217, 2.851, 15.746], [10.028, 2.089, 15.468], [1.4, 7.668, 13.944], [5.073, 7.043, 10.632], [8.863, 7.632, 16.696], [8.668, 8.971, 13.325], [9.742, 8.798, 18.563], [8.991, 2.338, 19.13], [5.821, 2.195, 14.023], [1.414, 2.987, 13.906], [4.786, 10.507, 19.732]]}, "run_times": ["melt and quench of 2 cells with the learned potential PET-MAD, 64 runs (162 atoms): 2,284 to 5,014 s each on 4 vCPUs (AMD EPYC, Intel Xeon).", "r²SCAN relaxation, 128 runs (162 atoms): 101 to 951 s each on 16 vCPUs (AMD EPYC, Intel Xeon).", "HSE06 single point, 4 runs (162 atoms): 421 to 576 s each on 16 vCPUs (AMD EPYC)."]}